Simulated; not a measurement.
{"formula": "Ba7SrTi8O24", "space_group": "I4mm", "property": "infrared spectrum", "method": {"name": "r²SCAN, from the harmonic vibrations at Γ and the Born charges", "program": "dft", "known_error": "In our tests of r²SCAN on 200 measured infrared and Raman lines of 41 crystals, half of the frequencies were within 1.6% and nine in ten within 7%, soft ones worst, but no intensity was compared with a measurement."}, "notes": ["By symmetry, the optical modes are 14B1 + 12B2, seen in Raman spectra alone; 21A1 + 31E, seen in both Raman and infrared spectra; and 8A2, seen in neither.", "Only a few kinds of bond are examined in naming a mode's motion, so it may also stretch others.", "The lines are at their harmonic, transverse frequencies, and a negative one is imaginary. Stability away from Γ wasn't calculated. Intensities are areas, averaged over directions and for a mole of the formula as it's written. A relative one has the largest as 100, and is null where symmetry forbids the line. Brackets give the direction of the field that is absorbed. Only the main shares of the kinetic energy are given.", "The remaining notes are on the crystal's structure and ground state.", "The gap in r²SCAN is typically 20 to 30% too narrow, by our tests."], "caution": "Some of these results are doubtful; see the notes after them.", "structure": {"cell": {"a": 7.928, "c": 16.353}, "sites": [["Ba", "2a", 0, 0, 0], ["Ba", "2a", 0, 0, 0.2486], ["Ba", "2a", 0, 0, 0.4981], ["Ba", "4b", 0, 0.5, 0.2488], ["Ba", "4b", 0, 0.5, 0.499], ["Sr", "2a", 0, 0, 0.7528], ["Ti", "8c", 0.2482, 0.2482, 0.6292], ["Ti", "8c", 0.2489, 0.2489, 0.8774], ["O", "8c", 0.2455, 0.2455, 0.7406], ["O", "8c", 0.2494, 0.2494, 0.9894], ["O", "8d", 0.2466, 0, 0.8671], ["O", "8d", 0.2481, 0, 0.6189], ["O", "8d", 0.251, 0, 0.1201], ["O", "8d", 0.2511, 0, 0.3679]], "relaxed_in": "r²SCAN", "starting_structure": "an ordered model of a disordered alloy, made by putting other elements into a structure from the Materials Project or the Crystallography Open Database and relaxing it with the learned potential PET-OMat"}, "values": {"infrared_active_lines": 52, "strongest_line_cm-1": null, "as_calculated_for_the_unstable_structure": {"strongest_line_cm-1": null, "its_intensity_km_per_mol": null, "total_intensity_km_per_mol": 71571, "highest_polar_longitudinal_frequency_cm-1": 770, "lines": [{"frequency_cm-1": -118, "symmetry": "E (⊥ c)", "relative_intensity": 100, "raman_active": true, "kinetic_energy": "O 55%, Ti 45%", "motion": "stretches Ti–O"}, {"frequency_cm-1": -92, "symmetry": "E (⊥ c)", "relative_intensity": 0, "raman_active": true, "kinetic_energy": "Ti 69%, O 28%", "motion": "stretches Ti–O"}, {"frequency_cm-1": -59, "symmetry": "B2", "relative_intensity": null, "raman_active": true, "kinetic_energy": "Ti 91%", "motion": "stretches Ti–O"}, {"frequency_cm-1": -45, "symmetry": "B2", "relative_intensity": null, "raman_active": true, "kinetic_energy": "Ti 92%", "motion": "stretches Ti–O"}, {"frequency_cm-1": -41, "symmetry": "A2", "relative_intensity": null, "raman_active": false, "kinetic_energy": "Ti 90%", "motion": "stretches Ti–O"}, {"frequency_cm-1": -26, "symmetry": "A2", "relative_intensity": null, "raman_active": false, "kinetic_energy": "Ti 90%", "motion": "stretches Ti–O"}, {"frequency_cm-1": 97, "symmetry": "A1 (∥ c)", "relative_intensity": 0, "raman_active": true, "kinetic_energy": "Sr 71%, Ba 26%"}, {"frequency_cm-1": 103, "symmetry": "B1", "relative_intensity": null, "raman_active": true, "kinetic_energy": "Ba 95%"}, {"frequency_cm-1": 103, "symmetry": "A1 (∥ c)", "relative_intensity": 0, "raman_active": true, "kinetic_energy": "Ba 92%"}, {"frequency_cm-1": 105, "symmetry": "A1 (∥ c)", "relative_intensity": 0, "raman_active": true, "kinetic_energy": "Ba 99%"}, {"frequency_cm-1": 107, "symmetry": "B1", "relative_intensity": null, "raman_active": true, "kinetic_energy": "Ba 95%"}, {"frequency_cm-1": 108, "symmetry": "E (⊥ c)", "relative_intensity": 0, "raman_active": true, "kinetic_energy": "Ba 52%, Sr 46%"}, {"frequency_cm-1": 110, "symmetry": "E (⊥ c)", "relative_intensity": 0, "raman_active": true, "kinetic_energy": "Ba 99%"}, {"frequency_cm-1": 111, "symmetry": "E (⊥ c)", "relative_intensity": 0, "raman_active": true, "kinetic_energy": "Ba 85%"}, {"frequency_cm-1": 113, "symmetry": "E (⊥ c)", "relative_intensity": 0, "raman_active": true, "kinetic_energy": "Ba 94%"}, {"frequency_cm-1": 119, "symmetry": "E (⊥ c)", "relative_intensity": 0, "raman_active": true, "kinetic_energy": "Ba 78%, Ti 16%"}, {"frequency_cm-1": 123, "symmetry": "E (⊥ c)", "relative_intensity": 0, "raman_active": true, "kinetic_energy": "Ba 65%, Sr 18%"}, {"frequency_cm-1": 127, "symmetry": "A1 (∥ c)", "relative_intensity": 0, "raman_active": true, "kinetic_energy": "Ba 90%"}, {"frequency_cm-1": 134, "symmetry": "E (⊥ c)", "relative_intensity": 0, "raman_active": true, "kinetic_energy": "Ba 83%"}, {"frequency_cm-1": 151, "symmetry": "A1 (∥ c)", "relative_intensity": 0, "raman_active": true, "kinetic_energy": "Ba 88%"}, {"frequency_cm-1": 166, "symmetry": "A1 (∥ c)", "relative_intensity": 4, "raman_active": true, "kinetic_energy": "Ba 41%, O 37%, Ti 21%"}, {"frequency_cm-1": 167, "symmetry": "B1", "relative_intensity": null, "raman_active": true, "kinetic_energy": "O 100%"}, {"frequency_cm-1": 171, "symmetry": "E (⊥ c)", "relative_intensity": 0, "raman_active": true, "kinetic_energy": "O 79%"}, {"frequency_cm-1": 174, "symmetry": "E (⊥ c)", "relative_intensity": 2, "raman_active": true, "kinetic_energy": "O 42%, Ba 33%, Ti 24%"}, {"frequency_cm-1": 185, "symmetry": "B1", "relative_intensity": null, "raman_active": true, "kinetic_energy": "O 99%"}, {"frequency_cm-1": 190, "symmetry": "E (⊥ c)", "relative_intensity": 0, "raman_active": true, "kinetic_energy": "O 73%, Ti 25%"}, {"frequency_cm-1": 203, "symmetry": "E (⊥ c)", "relative_intensity": 0, "raman_active": true, "kinetic_energy": "O 46%, Ti 36%, Ba 17%"}, {"frequency_cm-1": 208, "symmetry": "A1 (∥ c)", "relative_intensity": 0, "raman_active": true, "kinetic_energy": "O 88%"}, {"frequency_cm-1": 211, "symmetry": "E (⊥ c)", "relative_intensity": 0, "raman_active": true, "kinetic_energy": "O 49%, Ti 37%"}, {"frequency_cm-1": 229, "symmetry": "A1 (∥ c)", "relative_intensity": 0, "raman_active": true, "kinetic_energy": "Ti 51%, O 47%"}, {"frequency_cm-1": 235, "symmetry": "B1", "relative_intensity": null, "raman_active": true, "kinetic_energy": "O 89%"}, {"frequency_cm-1": 239, "symmetry": "A1 (∥ c)", "relative_intensity": 0, "raman_active": true, "kinetic_energy": "O 86%"}, {"frequency_cm-1": 240, "symmetry": "B1", "relative_intensity": null, "raman_active": true, "kinetic_energy": "O 91%"}, {"frequency_cm-1": 249, "symmetry": "B2", "relative_intensity": null, "raman_active": true, "kinetic_energy": "O 83%, Ti 17%"}, {"frequency_cm-1": 252, "symmetry": "B2", "relative_intensity": null, "raman_active": true, "kinetic_energy": "Ti 58%, O 42%"}, {"frequency_cm-1": 255, "symmetry": "B2", "relative_intensity": null, "raman_active": true, "kinetic_energy": "Ti 82%, O 18%"}, {"frequency_cm-1": 270, "symmetry": "A2", "relative_intensity": null, "raman_active": false, "kinetic_energy": "O 93%"}, {"frequency_cm-1": 275, "symmetry": "A2", "relative_intensity": null, "raman_active": false, "kinetic_energy": "O 94%"}, {"frequency_cm-1": 275, "symmetry": "E (⊥ c)", "relative_intensity": 0, "raman_active": true, "kinetic_energy": "O 77%, Ti 18%"}, {"frequency_cm-1": 278, "symmetry": "B2", "relative_intensity": null, "raman_active": true, "kinetic_energy": "O 95%"}, {"frequency_cm-1": 288, "symmetry": "B1", "relative_intensity": null, "raman_active": true, "kinetic_energy": "O 83%, Ti 16%"}, {"frequency_cm-1": 293, "symmetry": "B1", "relative_intensity": null, "raman_active": true, "kinetic_energy": "O 84%, Ti 15%"}, {"frequency_cm-1": 294, "symmetry": "A1 (∥ c)", "relative_intensity": 0, "raman_active": true, "kinetic_energy": "O 66%, Ti 32%"}, {"frequency_cm-1": 299, "symmetry": "B1", "relative_intensity": null, "raman_active": true, "kinetic_energy": "O 79%, Ti 20%"}, {"frequency_cm-1": 301, "symmetry": "A1 (∥ c)", "relative_intensity": 0, "raman_active": true, "kinetic_energy": "O 73%, Ti 26%"}, {"frequency_cm-1": 302, "symmetry": "E (⊥ c)", "relative_intensity": 0, "raman_active": true, "kinetic_energy": "O 99%"}, {"frequency_cm-1": 320, "symmetry": "B1", "relative_intensity": null, "raman_active": true, "kinetic_energy": "O 99%"}, {"frequency_cm-1": 335, "symmetry": "E (⊥ c)", "relative_intensity": 0, "raman_active": true, "kinetic_energy": "O 99%"}, {"frequency_cm-1": 344, "symmetry": "E (⊥ c)", "relative_intensity": 0, "raman_active": true, "kinetic_energy": "O 93%"}, {"frequency_cm-1": 347, "symmetry": "A1 (∥ c)", "relative_intensity": 22, "raman_active": true, "kinetic_energy": "Ti 55%, O 45%"}, {"frequency_cm-1": 349, "symmetry": "E (⊥ c)", "relative_intensity": 0, "raman_active": true, "kinetic_energy": "O 98%"}, {"frequency_cm-1": 350, "symmetry": "E (⊥ c)", "relative_intensity": 0, "raman_active": true, "kinetic_energy": "O 97%"}, {"frequency_cm-1": 357, "symmetry": "E (⊥ c)", "relative_intensity": 0, "raman_active": true, "kinetic_energy": "O 82%, Ti 17%"}, {"frequency_cm-1": 361, "symmetry": "E (⊥ c)", "relative_intensity": 0, "raman_active": true, "kinetic_energy": "O 79%, Ti 20%"}, {"frequency_cm-1": 381, "symmetry": "A2", "relative_intensity": null, "raman_active": false, "kinetic_energy": "O 99%", "motion": "stretches Ti–O"}, {"frequency_cm-1": 396, "symmetry": "A2", "relative_intensity": null, "raman_active": false, "kinetic_energy": "O 99%", "motion": "stretches Ti–O"}, {"frequency_cm-1": 399, "symmetry": "A1 (∥ c)", "relative_intensity": 0, "raman_active": true, "kinetic_energy": "O 85%"}, {"frequency_cm-1": 399, "symmetry": "B1", "relative_intensity": null, "raman_active": true, "kinetic_energy": "O 79%, Ti 20%"}, {"frequency_cm-1": 400, "symmetry": "E (⊥ c)", "relative_intensity": 0, "raman_active": true, "kinetic_energy": "Ti 80%, O 20%"}, {"frequency_cm-1": 402, "symmetry": "B1", "relative_intensity": null, "raman_active": true, "kinetic_energy": "O 80%, Ti 20%"}, {"frequency_cm-1": 403, "symmetry": "A1 (∥ c)", "relative_intensity": 0, "raman_active": true, "kinetic_energy": "O 82%, Ti 18%"}, {"frequency_cm-1": 417, "symmetry": "B2", "relative_intensity": null, "raman_active": true, "kinetic_energy": "O 96%", "motion": "stretches Ti–O"}, {"frequency_cm-1": 418, "symmetry": "A2", "relative_intensity": null, "raman_active": false, "kinetic_energy": "O 96%", "motion": "stretches Ti–O"}, {"frequency_cm-1": 423, "symmetry": "B2", "relative_intensity": null, "raman_active": true, "kinetic_energy": "O 96%", "motion": "stretches Ti–O"}, {"frequency_cm-1": 425, "symmetry": "A2", "relative_intensity": null, "raman_active": false, "kinetic_energy": "O 97%", "motion": "stretches Ti–O"}, {"frequency_cm-1": 428, "symmetry": "E (⊥ c)", "relative_intensity": 0, "raman_active": true, "kinetic_energy": "O 81%, Ti 19%"}, {"frequency_cm-1": 441, "symmetry": "A1 (∥ c)", "relative_intensity": 0, "raman_active": true, "kinetic_energy": "O 100%"}, {"frequency_cm-1": 449, "symmetry": "E (⊥ c)", "relative_intensity": 0, "raman_active": true, "kinetic_energy": "Ti 68%, O 30%"}, {"frequency_cm-1": 452, "symmetry": "E (⊥ c)", "relative_intensity": 0, "raman_active": true, "kinetic_energy": "O 97%", "motion": "stretches Ti–O"}, {"frequency_cm-1": 477, "symmetry": "A1 (∥ c)", "relative_intensity": 0, "raman_active": true, "kinetic_energy": "O 99%"}, {"frequency_cm-1": 477, "symmetry": "E (⊥ c)", "relative_intensity": 4, "raman_active": true, "kinetic_energy": "O 97%", "motion": "stretches Ti–O"}, {"frequency_cm-1": 494, "symmetry": "A1 (∥ c)", "relative_intensity": 0, "raman_active": true, "kinetic_energy": "O 79%, Ti 20%"}, {"frequency_cm-1": 504, "symmetry": "B2", "relative_intensity": null, "raman_active": true, "kinetic_energy": "O 92%", "motion": "stretches Ti–O"}, {"frequency_cm-1": 508, "symmetry": "A1 (∥ c)", "relative_intensity": 0, "raman_active": true, "kinetic_energy": "O 54%, Ti 45%"}, {"frequency_cm-1": 510, "symmetry": "B1", "relative_intensity": null, "raman_active": true, "kinetic_energy": "O 56%, Ti 43%"}, {"frequency_cm-1": 514, "symmetry": "B1", "relative_intensity": null, "raman_active": true, "kinetic_energy": "O 58%, Ti 41%"}, {"frequency_cm-1": 514, "symmetry": "A1 (∥ c)", "relative_intensity": 0, "raman_active": true, "kinetic_energy": "O 57%, Ti 42%"}, {"frequency_cm-1": 540, "symmetry": "E (⊥ c)", "relative_intensity": 0, "raman_active": true, "kinetic_energy": "O 79%, Ti 21%", "motion": "stretches Ti–O"}, {"frequency_cm-1": 548, "symmetry": "E (⊥ c)", "relative_intensity": 0, "raman_active": true, "kinetic_energy": "O 80%, Ti 19%", "motion": "stretches Ti–O"}, {"frequency_cm-1": 549, "symmetry": "A1 (∥ c)", "relative_intensity": 11, "raman_active": true, "kinetic_energy": "O 97%", "motion": "stretches Ti–O"}, {"frequency_cm-1": 579, "symmetry": "B2", "relative_intensity": null, "raman_active": true, "kinetic_energy": "O 65%, Ti 35%", "motion": "stretches Ti–O"}, {"frequency_cm-1": 725, "symmetry": "E (⊥ c)", "relative_intensity": 0, "raman_active": true, "kinetic_energy": "O 94%", "motion": "stretches Ti–O"}, {"frequency_cm-1": 734, "symmetry": "B2", "relative_intensity": null, "raman_active": true, "kinetic_energy": "O 100%", "motion": "stretches Ti–O"}, {"frequency_cm-1": 736, "symmetry": "E (⊥ c)", "relative_intensity": 0, "raman_active": true, "kinetic_energy": "O 93%", "motion": "stretches Ti–O"}, {"frequency_cm-1": 766, "symmetry": "A1 (∥ c)", "relative_intensity": 0, "raman_active": true, "kinetic_energy": "O 80%, Ti 20%", "motion": "stretches Ti–O"}, {"frequency_cm-1": 785, "symmetry": "B2", "relative_intensity": null, "raman_active": true, "kinetic_energy": "O 95%", "motion": "stretches Ti–O"}]}}, "ground_state": {"method": "r²SCAN", "program": "dft", "energy_above_hull_meV_per_atom": 4, "magnetic_order": "none"}, "notes_on_the_results": {"notes": ["The mode at 118i cm⁻¹ would give the strongest line if its frequency were real. No line or strength counts as a value, since the structure is unstable.", "The Born charges, as means over directions and each element's atoms, are 2.75 for Ba, 2.57 for Sr, 6.36 for Ti and −3.03 for O. A line's dipole needn't follow from the mean Born charges, since their principal values run from −5.57 to −1.86 for O.", "An imaginary frequency means that in r²SCAN the crystal would distort along that vibration. Moving the atoms along the vibration at 118i cm⁻¹ would lower the space group to Cm, or further, depending on how its components are combined."]}, "run_times": {"this_property": ["r²SCAN DFPT Γ-point phonons, permittivity and Born charges with their ground state (40 atoms, 32 k-points, further k-points of its own for the field's response): 7.0 min on 16 vCPUs (AMD EPYC)."]}}